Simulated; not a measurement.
{"formula": "Ca2Rh3O8", "space_group": "C2/m", "property": "relaxed structure and formation energy", "method": {"name": "r²SCAN", "program": "dft", "known_error": "On oxides and halides in our tests, it missed measured formation enthalpies by 0.07 eV per atom and volumes by 1% on average. Its competing phases and elements may have used any of our builds. Put on one zero, their energies agreed within 0.13 meV per atom in nine of ten, but about one magnetic run in fifty ended in another state."}, "notes": ["A learned potential took the relaxation's first steps, and DFT finished it. No distortion of lower symmetry was looked for, except any that an order of spins or orbitals brings, so the crystal may be unstable against one.", "The hull is built from a list of measured and predicted phases of these elements, in the same method. Most of those were relaxed by a learned potential and then loosely by DFT, which in a few left the potential's cell as it was.", "In our tests the cohesive energies of 22 transition metals missed by 0.4 eV per atom on average, and a compound carries its elements' errors in proportion.", "A label such as Rh1 counts that element's sites, in the structure's order.", "The formation energy is relative to fcc Ca, fcc Rh and O₂ molecules.", "Our list of phases has no other structure of this formula, so none was compared.", "Its gap is called direct or indirect in the zone of the magnetic cell, which is twice as large as the crystal's primitive cell and folds its bands.", "The calculation leaves out spin–orbit coupling, which is strong on Rh, and can change or remove the moments, and with them the order and any gap.", "r²SCAN can choose the wrong magnetic order, or give one to a crystal that really has none."], "caution": "Some of these results are doubtful; see the notes after them.", "values": {"formation_energy_eV_per_atom": -1.679, "energy_above_hull_meV_per_atom": 17, "cohesive_energy_eV_per_atom": 5.0, "band_gap_eV": 0.34, "gap_is_direct": false, "least_direct_gap_eV": 0.39, "density_g_per_cm3": 5.22, "volume_Å3_per_atom": 12.65, "magnetic_order": "antiferromagnetic", "kind_of_order_is_decided_in_this_method": true, "net_moment_μB_per_formula_unit": 0.0, "dimensions_of_bonding": 3, "is_polar": false, "nearest_neighbours_Å": {"Rh–O": 1.94, "Ca–O": 2.3}, "neighbours": {"Ca": "6 O at 2.30 to 2.42 Å [CaO₆ trigonal prism]", "Rh1": "6 O (4 at 1.98 and 2 at 2.04 Å) [RhO₆ octahedron, angles 82 to 98°]", "Rh2": "6 O (2 at 1.94, 2 at 1.99 and 2 at 2.06 Å) [RhO₆ octahedron, angles 79 to 101°]", "O1": "3 Rh (1 at 2.04 and 2 at 2.06 Å) and 1 Ca at 2.36 Å", "O2": "2 Rh at 1.94 Å (101° apart) and 1 Ca at 2.32 Å", "O3": "2 Rh at 1.98 and 1.99 Å (100° apart) and 2 Ca at 2.30 and 2.42 Å"}, "shortest_distances_of_other_pairs_Å": {"Rh–Rh": 3.0, "Ca–Rh": 3.31, "Ca–Ca": 3.64}, "lowest_mixture_of_other_formulas": [{"formula": "CaRhO3", "space_group": "Cmcm", "share_of_atoms": 0.769, "formation_energy_eV_per_atom": -1.919, "structure_is_from": "the Materials Project"}, {"formula": "RhO2", "space_group": "P4_2/mnm", "share_of_atoms": 0.231, "formation_energy_eV_per_atom": -0.956, "structure_is_from": "the Materials Project"}], "energy_above_that_mixture_meV_per_atom": 17}, "structure": {"cell": {"a": 10.984, "b": 6.149, "c": 5.197, "beta": 110.42}, "sites": [["Ca", "4i", 0.2751, 0, 0.8369], ["Rh", "2a", 0, 0, 0], ["Rh", "4h", 0, 0.2564, 0.5], ["O", "4i", 0.0999, 0, 0.4137], ["O", "4i", 0.3992, 0, 0.5564], ["O", "8j", 0.1052, 0.2226, 0.8966]], "relaxed_in": "r²SCAN", "before_relaxation": {"source": "a calculated one from the Alexandria database", "space_group": "C2/m", "cell": {"a": 11.021, "b": 6.256, "c": 5.29, "beta": 110.71}, "sites": [["Ca", "4i", 0.2769, 0, 0.8379], ["Rh", "2a", 0, 0, 0], ["Rh", "4h", 0, 0.2563, 0.5], ["O", "4i", 0.0995, 0, 0.413], ["O", "4i", 0.3972, 0, 0.5535], ["O", "8j", 0.1057, 0.2215, 0.8945]]}}, "notes_on_the_results": {"notes": ["Through its 6 O, Ca shares edges with 2 Ca and 3 Rh, and corners with 7 Rh. Through its 6 O, Rh1 shares edges with 2 Ca and 4 Rh, and corners with 6 Ca. Through its 6 O, Rh2 shares edges with 2 Ca and 4 Rh, and corners with 4 Ca.", "The relaxed crystal is itself among the listed phases, one built by analogy with a form of Ca₂Co₃O₈.", "In its magnetic order, a distortion strains the crystal by up to 0.3% and shifts atoms by up to 0.01 Å, which is averaged out in the structure that is given. Before that averaging, Rh2 has 6 O at 1.93 to 2.06 Å.", "Without a U, the gap in r²SCAN of a compound with moments on an open d shell can be several times too narrow."]}, "run_times": {"relaxation_and_ground_state": ["The learned potential PET-MAD, first guess at the structure, which DFT may not use (13 atoms): 14 s on 4 vCPUs (AMD EPYC).", "r²SCAN single point (13 atoms, 60 k-points, spin-polarised): 15 s on 4 vCPUs (AMD EPYC).", "r²SCAN relaxation, 2 runs (spin-polarised): 21 s (13 atoms, 216 k-points, 6 steps) and 30 s (26 atoms, 72 k-points, 7 steps) on 16 vCPUs (AMD EPYC).", "r²SCAN single point (13 atoms, 189 k-points, light settings): 13 s on 4 vCPUs (AMD EPYC).", "r²SCAN single point, 20 runs (spin-polarised): from 8 s (13 atoms, 189 k-points, light settings) to 49 s (26 atoms, 256 k-points) on 16 vCPUs (AMD EPYC), summing to 5.7 min.", "r²SCAN single point with band energies, 3 runs (26 atoms, 256 k-points, spin-polarised): from 53 s (bands at 15 k-points) to 1.7 min (bands at 240 k-points) on 16 vCPUs (AMD EPYC), summing to 3.6 min.", "Together these used 2.8 vCPU-hours."]}}